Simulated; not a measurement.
{"formula": "GdGaO3", "space_group": "Pnma", "property": "infrared spectrum", "method": {"name": "PBEsol, from the harmonic vibrations at Γ and the Born charges", "program": "dft", "known_error": "In our tests of r²SCAN on 200 measured infrared and Raman lines of 41 crystals, half of the frequencies were within 1.6% and nine in ten within 7%, soft ones worst, but no intensity was compared with a measurement; none of those tests was in PBEsol."}, "notes": ["By symmetry, the optical modes are 7Ag + 5B1g + 7B2g + 5B3g, seen in Raman spectra alone; 9B1u + 7B2u + 9B3u, seen in infrared spectra alone; and 8Au, seen in neither.", "The lines are at their harmonic, transverse frequencies. Stability away from Γ wasn't calculated. Only some are described one by one, mostly the strongest. Intensities are areas, averaged over directions and for a mole of the formula as it's written. A relative one has the largest as 100, and is null where symmetry forbids the line. Brackets give the direction of the field that is absorbed. Only the main shares of the kinetic energy are given. A line with no motion named may still stretch bonds.", "The remaining notes are on the crystal's structure and ground state.", "The gap in r²SCAN is typically 20 to 30% too narrow, by our tests.", "r²SCAN can choose the wrong magnetic order, or give one to a crystal that really has none."], "caution": "The crystal's structure or ground state is in some doubt; see the notes after the results.", "values": {"infrared_active_lines": 25, "strongest_line_cm-1": 296, "its_intensity_km_per_mol": 967, "total_intensity_km_per_mol": 4138, "highest_polar_longitudinal_frequency_cm-1": 623, "lines": [{"frequency_cm-1": 86, "symmetry": "Au", "relative_intensity": null, "raman_active": false, "kinetic_energy": "Gd 84%"}, {"frequency_cm-1": 164, "symmetry": "B2u (∥ b)", "relative_intensity": 20, "raman_active": false, "kinetic_energy": "O 39%, Ga 36%, Gd 24%"}, {"frequency_cm-1": 235, "symmetry": "B3u (∥ a)", "relative_intensity": 20, "raman_active": false, "kinetic_energy": "Ga 63%, O 35%"}, {"frequency_cm-1": 239, "symmetry": "B1u (∥ c)", "relative_intensity": 28, "raman_active": false, "kinetic_energy": "Ga 74%, O 20%"}, {"frequency_cm-1": 253, "symmetry": "B2u (∥ b)", "relative_intensity": 33, "raman_active": false, "kinetic_energy": "Ga 64%, O 36%"}, {"frequency_cm-1": 271, "symmetry": "B1u (∥ c)", "relative_intensity": 40, "raman_active": false, "kinetic_energy": "O 55%, Ga 41%"}, {"frequency_cm-1": 296, "symmetry": "B3u (∥ a)", "relative_intensity": 100, "raman_active": false, "kinetic_energy": "O 62%, Ga 36%"}, {"frequency_cm-1": 354, "symmetry": "B2u (∥ b)", "relative_intensity": 56, "raman_active": false, "kinetic_energy": "O 88%", "motion": "stretches Ga–O"}, {"frequency_cm-1": 390, "symmetry": "B1u (∥ c)", "relative_intensity": 47, "raman_active": false, "kinetic_energy": "O 88%"}, {"frequency_cm-1": 653, "symmetry": "B3g", "relative_intensity": null, "raman_active": true, "kinetic_energy": "O 100%", "motion": "stretches Ga–O"}], "all_absorbing_lines_cm-1": [106, 114, 154, 164, 168, 178, 235, 239, 253, 271, 280, 280, 296, 309, 328, 344, 354, 390, 429, 491, 521, 526, 543, 561, 573], "their_relative_intensities": [0, 0, 1, 20, 15, 3, 20, 28, 33, 40, 13, 2, 100, 3, 0, 8, 56, 47, 11, 2, 1, 9, 2, 10, 3]}, "structure": {"cell": {"a": 5.539, "b": 7.613, "c": 5.322}, "sites": [["Gd", "4c", 0.0604, 0.25, 0.4845], ["Ga", "4a", 0, 0, 0], ["O", "4c", 0.4715, 0.25, 0.5965], ["O", "8d", 0.2009, 0.5502, 0.7005]], "relaxed_in": "r²SCAN", "starting_structure": "a calculated one from the Materials Project"}, "ground_state": {"method": "r²SCAN", "program": "dft", "energy_above_hull_meV_per_atom": 24, "magnetic_order": "antiferromagnetic"}, "notes_on_the_results": {"notes": ["Perturbation theory here doesn't take r²SCAN with spin, so the crystal was relaxed again in PBEsol. These results are for that crystal, and the structure that is given is the one from which it began. The new cell is 0.6% smaller, and its gap on the k-mesh is 3.66 eV.", "The Born charges, as means over directions and each element's atoms, are 4.03 for Gd, 3.35 for Ga and −2.46 for O.", "The remaining notes are on the crystal's structure and ground state.", "Learned potentials relaxed some other structures of this formula and put them higher, and DFT didn't calculate them, so one may still be lower."]}, "run_times": {"this_property": ["PBEsol single point (20 atoms, 36 k-points, spin-polarised): 36 s on 4 vCPUs (Intel Xeon).", "PBEsol single point (20 atoms, 200 k-points, spin-polarised): 32 s on 16 vCPUs (Intel Xeon).", "PBEsol relaxation (20 atoms, 36 k-points, spin-polarised, 6 steps): 3.6 min on 4 vCPUs (AMD EPYC).", "PBEsol single point with band energies, 4 runs (20 atoms, 200 k-points, spin-polarised): from 21 s (bands at 27 k-points) to 60 s (bands at 10 k-points) on 16 vCPUs (AMD EPYC), summing to 2.9 min.", "PBEsol DFPT Γ-point phonons, permittivity and Born charges with their ground state (20 atoms, 54 k-points, 192-point k-mesh for the field's response in a reduced basis, spin-polarised): 12 min on 16 vCPUs (AMD EPYC).", "Together these used 4.4 vCPU-hours."]}}